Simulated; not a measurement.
{"formula": "C6H6CuIN2O", "space_group": "P2_1/c", "property": "magnetic ground state among collinear orders", "method": {"name": "r²SCAN+rVV10", "program": "dft", "known_error": "On insulators without a U in our tests, it told rightly whether a magnet has a net moment or is an antiferromagnet in 124 of 135, missed measured ordered moments by 0.4 μB on average, and gave an order to 9 of 22 that really have none. Its competing phases and elements may have used any of our builds. Put on one zero, their energies agreed within 0.13 meV per atom in nine of ten, but about one magnetic run in fifty ended in another state."}, "notes": ["The values leave out spin–orbit coupling.", "r²SCAN+rVV10 puts Cu's and Ag's filled d levels too high, so such a compound's gap is typically 0.6 to 1.1 eV too narrow, and can close."], "structure": {"cell": {"a": 13.459, "b": 3.984, "c": 14.987, "beta": 106.87}, "sites": [["Cu", "4e", 0.0394, 0.1622, 0.3066], ["C", "4e", 0.2058, 0.0234, 0.4795], ["C", "4e", 0.2634, 0.1929, 0.8704], ["C", "4e", 0.3049, 0.0167, 0.5429], ["C", "4e", 0.3183, 0.6561, 0.1309], ["C", "4e", 0.3646, 0.1897, 0.9288], ["C", "4e", 0.3861, 0.1641, 0.5159], ["O", "4e", 0.4043, 0.6143, 0.7657], ["N", "4e", 0.1851, 0.164, 0.3949], ["N", "4e", 0.4087, 0.7143, 0.1865], ["H", "4e", 0.1407, 0.5931, -0.0033], ["H", "4e", 0.2439, 0.0814, 0.8015], ["H", "4e", 0.2495, 0.7498, 0.1473], ["H", "4e", 0.4247, 0.0751, 0.9041], ["H", "4e", 0.4644, 0.1615, 0.5628], ["H", "4e", 0.474, 0.5067, 0.7892], ["I", "4e", 0.0594, 0.1624, 0.1396]], "relaxed_in": "r²SCAN+rVV10", "starting_structure": "a measured one from the Crystallography Open Database"}, "values": {"magnetic_order": "none", "kind_of_order_is_decided_in_this_method": true, "net_moment_μB_per_formula_unit": 0.0}, "ground_state": {"method": "r²SCAN+rVV10", "program": "dft", "energy_above_hull_meV_per_atom": 316}, "notes_on_the_results": {"notes": ["No moments survive from a start with parallel spins."]}}